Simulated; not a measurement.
{"formula": "La4PN2Te2", "space_group": "C2/m", "property": "Bader charges", "method": {"name": "r²SCAN+rVV10, with Bader's analysis of the density", "program": "our DFT code", "known_error": "In our tests on over 100 crystals, our DFT code's and VASP's mean charges of an element differed by 0.01 e in the median, and by about 0.3 e at most, in perchlorates, where our DFT code's match a calculation with all the electrons."}, "notes": ["Sites are numbered by element in the order of the structure's list, and are given only where an element's atoms differ by 0.05 e or more.", "A Bader charge is not an oxidation state: in a salt it's usually smaller, and in an alloy it also counts how the atoms share the space.", "Our own script averages the atoms' charges, and gives any maximum of the density on a bond between two like atoms of a non-metal or metalloid to those atoms.", "The values leave out spin–orbit coupling.", "The remaining notes are on the crystal's structure and ground state.", "Where the moments lie on non-metals, the gap in r²SCAN+rVV10 can be far narrower than a hybrid functional's.", "r²SCAN+rVV10 can choose the wrong magnetic order, or give one to a crystal that really has none."], "values": {"mean_charges_e": {"La": 1.77, "P": -1.38, "N": -1.65, "Te": -1.21}, "charges_of_unlike_sites_e": {"La1": 1.85, "La2": 1.7}, "mean_basin_volumes_Å3": {"La": 22.3, "P": 30.5, "N": 16.8, "Te": 44.2}}, "structure": {"cell": {"a": 16.294, "b": 4.23, "c": 7.539, "beta": 111.5}, "sites": [["La", "4i", 0.2135, 0, 0.1588], ["La", "4i", 0.4604, 0, 0.2325], ["P", "2a", 0, 0, 0], ["N", "4i", 0.3238, 0, 0.0177], ["Te", "4i", 0.1278, 0, 0.5212]], "relaxed_in": "r²SCAN+rVV10", "starting_structure": "a calculated one from the Alexandria database"}, "ground_state": {"method": "r²SCAN+rVV10", "program": "our DFT code", "energy_above_hull_meV_per_atom": 111, "magnetic_order": "antiferromagnetic"}, "run_times": {"this_property": ["Our DFT code, r²SCAN+rVV10 single point with Bader charges (18 atoms, 216 k-points, spin-polarised): 71 s on 16 vCPUs (AMD EPYC)."]}}